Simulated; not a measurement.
{"fragment": "H2", "formula": "H2", "covered_by": "Si*, 15 in the cell, or 12.1 a nm²", "face": "tetragonal MoSi₂(112)", "about": "Part of a network of reactions for the thermal atomic layer deposition of MoSi2 on itself. The slab was cut from the crystal at rev-vdW-DF2's lattice (a = 3.215, c = 7.867 Å), and is 8.3 Å thick, with its lowest 57% of atoms held and Si outermost. In rev-vdW-DF2 it had the lowest surface energy of 19 endings of 9 low-index faces that aren't polar, each in its smallest cell, at chemical potentials midway between those of the film's equilibria with its two neighbouring solids. In rev-vdW-DF2's tests of this slab with Cl, CO and an adatom, a finer k-mesh than the energies' moved an energy of adsorption by up to 0.02 eV (1.8%), a wider cell (where the site was the same) by 0.03 eV (2.3%), and more held layers by 0.09 eV (7.4%), where the percentages are of those energies' mean size. Its outer atoms shift off their symmetric places, in patterns that lie within 0.02 eV a cell of one another. The film is taken to be this form of the crystal, though it may grow in another, or be amorphous.", "method": "Plane-wave PAW DFT in our DFT code. rev-vdW-DF2 made the structures and vibrations, from starts that learned potentials proposed, and r²SCAN+rVV10, optB88-vdW and RPBE are single points on those structures. optB88-vdW is close kin to rev-vdW-DF2, so their agreement shows little. RPBE has no dispersion, so it binds large fragments too weakly, to the slab and to each other. A star marks what is adsorbed. Energies are electronic, with no zero-point energy unless they say so. PET-MAD ran with D3 dispersion. The slab is Mo24Si60, with its lowest 48 atoms held, in a cell of 1.24 nm² by 25 Å, with a dipole correction. Its k-mesh is 2×2 shifted for structures and 3×3 for energies, which are extrapolated from a Gaussian smearing of 0.2 eV. Each energy had a search for lower electronic states. rev-vdW-DF2's also tested for a magnet, and the other methods have spin only where it found one. In a bond or a structure the slab's atoms are marked (s) and the layer's (l), and z is from the slab's highest atom under the layer alone. Atoms count as bonded within 1.22 times the sum of their covalent radii plus 0.1 Å, and hollows of different stacking aren't told apart. Wavenumbers are with the slab held still, so by the reduced mass the stretch of a bond to one of its atoms is too low, by up to about half where that atom is much the lighter. The layer is held still too, so the stretch of a heavy atom's bond to one of its light atoms can be several times too low. The layer serves as the surface. Its atoms stay near their places in the lowest arrangement found in which all touch the slab, and none of the slab's moves by over about 1.8 Å. Each energy is taken against that layer alone. Whatever the equation names is added to the whole layer. Whether such a layer would form, or last at a process's temperature, isn't tested here.", "the_layer_alone_in_rev-vdW-DF2": {"copies_by_their_bonds": {"Si to 1 Si": 5, "Si to 1 Mo and 2 Si": 5, "Si to 3 Si": 1, "Si to 1 Mo and 1 Si": 1, "Si to 1 Mo and 4 Si": 1, "Si to 2 Si": 1, "Si to 1 Mo and 3 Si": 1}, "contacts_of_bonding_length_between_copies": {"Si–Si": 18}, "it_rebuilds_the_face": "It moves atoms of the slab by up to about 1.3 Å."}, "known_errors": ["Against 9 binding energies of H, O and small molecules on Ru, Rh and Ir, derived from measurements, the mean absolute error was 0.33 eV (29% of the mean size) in rev-vdW-DF2, 0.49 (43%) in r²SCAN+rVV10, 0.33 (29%) in optB88-vdW and 0.29 (25%) in RPBE. In rev-vdW-DF2, all of them were too strong. RPBE's error is mostly that of NH₃ and two alkanes, which it binds too weakly or not at all. In rev-vdW-DF2, 7 differences between them of over 0.2 eV (0.61 on average) were 25% off, and 100% had the right sign. So rev-vdW-DF2 missed our pass mark (0.2 eV and 25%, with differences under 50% off and 85% right in sign). Trends between faces are barely tested. No measured case had a halogen, a precursor or a large ligand, or was on Mo or a compound.", "That check is of clean faces. Among spectators only two values were checked, water's binding among O on Ru and CO's barrier to burning among O on Rh (with 0.44 of a layer, against the measured 0.5), and the mean absolute error was 0.18 eV (20% of the mean size) in rev-vdW-DF2, 0.33 (37%) in r²SCAN+rVV10, 0.18 (21%) in optB88-vdW and 0.27 (30%) in RPBE. These are too few for a pass.", "A lower arrangement may exist. A fragment that is no step's reactant has seldom had such a start.", "Of 161 random states and tops on covered faces, a search twice as long from another seed found one lower by over 0.1 eV for 29 (18%), by 1.12 eV at most, and only a higher one for 25. It found one for 1 of the 2 that had none.", "In 14 random cases with no spin in the narrower cells, VASP's r²SCAN+rVV10 gave the saddles' heights over their two ends within 0.008 eV of this program's on average (1.0% of their mean size), and 0.04 eV at worst."], "search": "The learned potential PET-MAD relaxed 40 starts, and then 16 changes to the lowest. The starts brought the free molecule down onto the layer, so a lower form may lie behind a barrier. Another learned potential relaxed the lowest again, with more starts. DFT relaxed 5 of the proposed structures.", "reaction": "H2(g) → H2*", "its_energy_eV": {"covered": {"rev-vdW-DF2": -0.07, "r²SCAN+rVV10": -0.06, "optB88-vdW": -0.09, "RPBE": 0.02, "range": "0.11 eV, of values near zero (0.03 eV without RPBE)", "signs": "too near zero to tell"}, "clean": {"rev-vdW-DF2": -0.06, "r²SCAN+rVV10": -0.06, "optB88-vdW": -0.08, "RPBE": 0.02}}, "rise_from_the_clean_face_eV": {"rev-vdW-DF2": -0.01, "r²SCAN+rVV10": 0.0, "optB88-vdW": -0.01, "RPBE": 0.0, "range": "0.01 eV, of values near zero (0.01 eV without RPBE)", "signs": "too near zero to tell"}, "in_rev-vdW-DF2": {"bonded": "no bond to the slab", "bonded_on_the_clean_face": "no bond to the slab", "bonds_to_the_slab_Å": "none, and the nearest contact is 3.44 Å", "own_bonds_Å": {"H1–H2": 0.75}, "bader_charge_e": -0.01, "bader_charges_e": {"H1": -0.0, "H2": -0.01}, "work_function_eV": {"the_layer_alone": 4.71, "with_it": 4.71}, "wavenumbers_cm-1": "40 90 117 136 160 4259", "structure_Å": "H1 0.00 0.00 3.38; H2 -0.43 0.62 3.42"}, "run_times": ["a search for a fragment's layers with the learned potential PET-MAD (113 atoms): 2,237 s on 16 vCPUs (AMD EPYC).", "anneals by molecular dynamics, and relaxations with a learned potential, and not DFT (99 atoms): 105 s on one shared H100.", "relaxations with a learned potential, and not DFT, 2 runs (99 to 101 atoms): 1 to 4 s each on one shared H100.", "rev-vdW-DF2 relaxation of a slab in our DFT code, 9 runs (99 to 101 atoms): 59 to 325 s each on 16 vCPUs (AMD EPYC).", "rev-vdW-DF2 single point on a slab in our DFT code, with a search for lower electronic states, 3 runs (99 to 101 atoms): 20 to 318 s each on 16 vCPUs (AMD EPYC).", "a search for a fragment's poses with the learned potential PET-MAD (101 atoms): 221 s on 16 vCPUs (AMD EPYC).", "r²SCAN+rVV10 single point on a slab in our DFT code, with a search for lower electronic states, 2 runs (99 to 101 atoms): 96 to 108 s each on 16 vCPUs (AMD EPYC).", "optB88-vdW single point on a slab in our DFT code, with a search for lower electronic states, 2 runs (99 to 101 atoms): 34 to 35 s each on 16 vCPUs (AMD EPYC).", "RPBE single point on a slab in our DFT code, with a search for lower electronic states, 2 runs (99 to 101 atoms): 25 to 27 s each on 16 vCPUs (AMD EPYC).", "rev-vdW-DF2 force constants of an adsorbate by finite differences in our DFT code (101 atoms): 533 s on 16 vCPUs (Intel Xeon)."]}